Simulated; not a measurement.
{"formula": "BiNiTaO6", "space_group": "P4_2nm", "property": "band gap and magnetic moments under pressure", "method": {"name": "r²SCAN+U (U = 2.4 eV on Ni), from cells of slightly less and more volume with the shape and atoms relaxed, at 0 K", "program": "dft", "known_error": "In our tests of r²SCAN on nine mostly stiff crystals without moments, the gap's dE/d ln V was on average 1.0 eV from the measured one and its dE/dP 7 meV per GPa, though a soft crystal's error per GPa can be many times that, and those tests say nothing of a magnet's slopes."}, "notes": ["The slopes leave out spin–orbit coupling, which can change them.", "The remaining notes are on the crystal's structure and ground state.", "In our tests on oxides of divalent Mn or Ni, the gap in r²SCAN with a U was mostly too narrow, by up to 1.8 eV.", "r²SCAN+U can choose the wrong magnetic order, or give one to a crystal that really has none."], "caution": "Some of these results are doubtful; see the notes after them.", "values": {"gap_slope_with_pressure_meV_per_GPa": null, "gap_slope_with_log_volume_eV": null, "least_direct_gap_slope_with_log_volume_eV": null, "log_moment_slope_with_log_volume": 0.02, "hydrostatic_bulk_modulus_GPa": 174}, "structure": {"cell": {"a": 4.785, "c": 9.419}, "sites": [["Bi", "2a", 0, 0, 0], ["Ni", "2a", 0, 0, 0.3305], ["Ta", "2a", 0, 0, 0.6623], ["O", "4c", 0.1908, 0.1908, 0.5063], ["O", "4c", 0.1938, 0.1938, 0.8244], ["O", "4c", 0.2036, 0.2036, 0.1674]], "relaxed_in": "r²SCAN+U (U = 2.4 eV on Ni)", "starting_structure": "a calculated one from the Alexandria database"}, "ground_state": {"method": "r²SCAN+U", "program": "dft", "energy_above_hull_meV_per_atom": 60, "band_gap_eV": 1.71, "band_gap_with_spin_orbit_eV": 1.75, "magnetic_order": "antiferromagnetic"}, "notes_on_the_results": {"notes": ["With 2% less and more volume (steps of 0.02 in ln V), and the shape and atoms relaxed, in the same magnetic order, the pressure changes by +3.65 and −3.29 GPa, which is a bulk modulus of 174 GPa. Each 1% of volume changes a by 0.40% and c by 0.19%.", "The r²SCAN+U gap changes by +26 meV when squeezed and by −94 meV when stretched. Those make no single slope. The squeezed side alone gives a dE/d ln V of −1.29 eV and the stretched side −4.68, and neither counts as a result.", "The least direct gap changes by +43 meV when squeezed and by −62 meV when stretched. Those make no single slope. The squeezed side alone gives a dE/d ln V of −2.17 eV and the stretched side −3.08, and neither counts as a result.", "The integral of the spin density's size, which is 0.22 μB per atom, changes by −0.05% when squeezed and by +0.05% when stretched, so d ln m/d ln V is 0.02."]}, "run_times": {"this_property": ["r²SCAN+U relaxation in a fixed cell, 7 runs (36 atoms, 90 k-points, spin-polarised): from 2.2 min (3 steps) to 6.6 min (6 steps) on 16 vCPUs (AMD EPYC), summing to 30 min.", "r²SCAN+U single point with band energies, 3 runs (36 atoms, 90 k-points, bands at 82 k-points, spin-polarised): 1.9 to 2.5 min each on 16 vCPUs (AMD EPYC), summing to 6.3 min.", "Together these used 9.6 vCPU-hours."]}}